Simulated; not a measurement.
{"formula": "CdBeS2", "space_group": "I-42d", "property": "phonon spectrum", "method": {"name": "harmonic phonons by finite displacements in r²SCAN", "program": "The DFT code for the forces and phonopy 4.13 for the interpolation, with our own scripts for the force constants and sums", "known_error": "In our tests of r²SCAN on insulators without moments, the highest optical frequency at Γ, without any longitudinal shift, was typically 1.3% from the measured one (91 crystals) and the entropy at 298 K 1.2% (62), with nine in ten within about 6 and 4%, but one soft polar mode was 30% too low."}, "notes": ["The force constants are from frozen waves at 4 distinct wavevectors, on a superlattice that is at least 10 Å across.", "The LO–TO splitting is from Born charges and ε∞ found by perturbation theory with r²SCAN.", "The optical frequencies at Γ are without the shift of the longitudinal modes.", "The sums over the modes are given whether or not the crystal survives to each temperature, and leave out anharmonicity and thermal expansion.", "An instability between the calculated wavevectors could be missed, as could a weak one to a uniform strain.", "The Debye temperature is that of a Debye spectrum with the same mean frequency, and can lie far from the usual one, which rests on the sound waves.", "The dispersion's lines are in the reciprocal axes of the conventional cell, and run from Γ up to the wave that doubles the primitive cell. A point with * is interpolated, which is least sure for the lowest branches, and can make a real mode imaginary. At ζ = 0 the longitudinal modes have their shift for that direction.", "Wavevectors q are in the reciprocal axes of the conventional cell.", "The remaining notes are on the crystal's structure and ground state.", "The gap in r²SCAN is typically 20 to 30% too narrow, by our tests."], "structure": {"cell": {"a": 5.47, "c": 10.183}, "sites": [["Cd", "4a", 0, 0, 0], ["Be", "4b", 0, 0, 0.5], ["S", "8d", 0.3137, 0.25, 0.125]], "relaxed_in": "r²SCAN", "starting_structure": "a calculated one from the Alexandria database"}, "values": {"has_imaginary_modes": false, "highest_frequency_cm-1": 575, "optical_frequencies_at_gamma_cm-1": [77, 77, 90, 122, 177, 177, 273, 273, 289, 289, 293, 300, 301, 317, 338, 468, 468, 492, 519, 519, 527], "highest_longitudinal_frequency_at_gamma_cm-1": 575, "frequencies_at_zone_boundary_cm-1": {"q = (1/2, 1/2, 0)": [57, 57, 69, 69, 85, 85, 179, 179, 229, 229, 261, 261, 272, 272, 302, 302, 337, 337, 487, 487, 510, 510, 539, 539], "q = (0, 0, 1)": [58, 58, 78, 78, 79, 79, 191, 191, 225, 225, 264, 264, 271, 271, 287, 287, 332, 332, 467, 467, 545, 545, 545, 545], "q = (1/2, 0, 1/2)": [58, 67, 73, 90, 90, 104, 163, 193, 220, 235, 246, 256, 264, 293, 307, 320, 322, 333, 468, 489, 512, 513, 518, 561]}, "dispersion_cm-1": {"(ζ, 0, 0)": {"ζ = 0": [0, 0, 0, 77, 77, 90, 122, 177, 195, 273, 275, 289, 293, 295, 300, 301, 317, 338, 468, 472, 492, 519, 527, 575], "ζ = 1/4*": [40, 47, 71, 78, 81, 93, 138, 182, 189, 256, 265, 267, 290, 303, 307, 310, 320, 335, 468, 481, 490, 520, 521, 571], "ζ = 1/2*": [54, 71, 72, 83, 99, 107, 167, 193, 199, 235, 254, 258, 278, 296, 303, 308, 323, 336, 469, 492, 504, 515, 519, 562], "ζ = 3/4*": [61, 69, 72, 78, 90, 92, 181, 194, 221, 233, 259, 262, 267, 276, 294, 296, 327, 334, 469, 481, 528, 528, 535, 553], "ζ = 1": [58, 58, 78, 78, 79, 79, 191, 191, 225, 225, 264, 264, 271, 271, 287, 287, 332, 332, 467, 467, 545, 545, 545, 545]}, "(ζ, ζ, 0)": {"ζ = 0": [0, 0, 0, 77, 77, 90, 122, 177, 195, 273, 275, 289, 293, 295, 300, 301, 317, 338, 468, 472, 492, 519, 527, 575], "ζ = 1/8*": [31, 35, 54, 76, 79, 91, 131, 180, 190, 266, 268, 274, 284, 303, 304, 311, 319, 336, 469, 475, 491, 520, 525, 571], "ζ = 1/4*": [54, 57, 71, 76, 92, 93, 152, 185, 187, 254, 256, 259, 277, 298, 307, 320, 320, 338, 472, 485, 492, 522, 524, 560], "ζ = 3/8*": [58, 60, 75, 78, 82, 90, 170, 184, 207, 243, 258, 258, 269, 284, 303, 313, 329, 341, 478, 494, 498, 519, 531, 547], "ζ = 1/2": [57, 57, 69, 69, 85, 85, 179, 179, 229, 229, 261, 261, 272, 272, 302, 302, 337, 337, 487, 487, 510, 510, 539, 539]}, "(0, 0, ζ)": {"ζ = 0": [0, 0, 0, 77, 77, 90, 136, 177, 177, 273, 273, 289, 289, 293, 301, 312, 317, 338, 468, 468, 519, 519, 527, 560], "ζ = 1/4*": [24, 24, 38, 77, 77, 89, 141, 179, 179, 272, 272, 286, 286, 292, 298, 309, 315, 338, 467, 467, 523, 523, 529, 559], "ζ = 1/2*": [45, 45, 64, 76, 76, 86, 159, 183, 183, 271, 271, 279, 279, 287, 291, 293, 320, 338, 466, 466, 533, 533, 533, 555], "ζ = 3/4*": [56, 56, 75, 77, 77, 82, 188, 188, 190, 259, 267, 267, 272, 272, 288, 289, 326, 336, 466, 466, 539, 541, 541, 550], "ζ = 1": [58, 58, 78, 78, 79, 79, 191, 191, 225, 225, 264, 264, 271, 271, 287, 287, 332, 332, 467, 467, 545, 545, 545, 545]}}, "density_of_states": {"bin_width_cm-1": 40, "percent_of_modes": [0, 15, 9, 1, 9, 5, 15, 13, 8, 0, 0, 5, 10, 10, 1]}, "mean_frequency_cm-1": 278, "mean_frequency_by_element_cm-1": {"Cd": 103, "Be": 468, "S": 270}, "debye_temperature_of_the_mean_frequency_K": 533, "widest_gap_cm-1": 125, "branch_groups": [{"branches": 6, "range_cm-1": [0, 107], "kinetic_energy_percent": {"Cd": 84, "S": 15}}, {"branches": 12, "range_cm-1": [122, 341], "kinetic_energy_percent": {"S": 85}}, {"branches": 6, "range_cm-1": [466, 575], "kinetic_energy_percent": {"Be": 85, "S": 14}}], "zero_point_energy_meV_per_atom": 51.7, "vibrational_free_energy_meV_per_atom": {"50 K": 51, "100 K": 48, "200 K": 35, "298 K": 13, "600 K": -94, "1000 K": -292}, "vibrational_entropy_J_per_K_mol_atoms": {"50 K": 2.9, "100 K": 8.0, "200 K": 17.7, "298 K": 25.4, "600 K": 41.2, "1000 K": 53.6}, "isochoric_heat_capacity_J_per_K_mol_atoms": {"50 K": 4.9, "100 K": 10.3, "200 K": 17.6, "298 K": 20.9, "600 K": 23.8, "1000 K": 24.5}, "isochoric_specific_heat_at_298_K_J_per_g_K": 0.45, "mean_on_site_force_constant_N_per_m": {"Cd": 103, "Be": 123, "S": 156}, "rms_displacement_along_one_axis_at_298_K_Å": {"Cd": 0.108, "Be": 0.096, "S": 0.088}, "rms_displacement_along_one_axis_at_0_K_Å": {"Cd": 0.043, "Be": 0.068, "S": 0.049}, "rms_displacement_by_axis_at_298_K_Å": {"Cd": {"c": 0.117, "perpendicular to c": 0.103}, "Be": {"c": 0.097, "perpendicular to c": 0.096}, "S": {"c": 0.091, "perpendicular to c": 0.086}}}, "ground_state": {"method": "r²SCAN", "program": "dft", "energy_above_hull_meV_per_atom": 36, "magnetic_order": "none"}, "notes_on_the_results": {"notes": ["The zone's boundary is listed only where a wave doubles the cell. The softest mode there has 86% of its kinetic energy on Cd and 14% on S. Cd moves furthest."]}, "run_times": {"this_property": ["r²SCAN single point, 9 runs (8 atoms, 128 k-points): 9 to 21 s each on 4 vCPUs (AMD EPYC), summing to 2.6 min.", "r²SCAN single point, 23 runs (16 atoms, 64 k-points): 8 to 15 s each on 16 vCPUs (AMD EPYC), summing to 4.1 min.", "r²SCAN DFPT permittivity and Born charges with their ground state (8 atoms, 5×5×5 k-mesh, further k-points of its own for the field's response): 11 s on 16 vCPUs (AMD EPYC).", "phonopy, phonon spectrum and thermal properties from given force constants (8 atoms): 2 s on 4 vCPUs (AMD EPYC).", "phonopy, phonon density of states from given force constants (8 atoms): 2 s on 4 vCPUs (AMD EPYC).", "phonopy, phonon dispersion from given force constants (8 atoms): 2 s on 4 vCPUs (AMD EPYC).", "Together these used 79 vCPU-minutes."]}}